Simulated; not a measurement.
{"formula": "Ba2Lu2O5", "space_group": "P4/mmm", "property": "spin–orbit splittings at the band edges", "method": {"name": "r²SCAN with spin–orbit coupling", "program": "dft", "known_error": "In our tests on 11 semiconductors with no atom heavier than tellurium, r²SCAN's split-off energies were typically 5% under the measured ones (in Carrier and Wei, arXiv:cond-mat/0403409), while its gaps are usually too narrow, and its spin splittings have had only one test against measurement (Sakano et al., arXiv:1205.3005)."}, "notes": ["The bands, and so the gap, were made self-consistent with spin–orbit coupling, with no atom moved.", "The crystal has an inversion, which with time reversal keeps every level twofold, so no band's spins are split.", "r²SCAN puts lutetium's filled 4f level too high, so it may form the valence top here or mix into it, where a real crystal's doesn't.", "The remaining notes are on the crystal's structure and ground state.", "The gap in r²SCAN is typically 20 to 30% too narrow, by our tests."], "caution": "The crystal's structure or ground state is in some doubt; see the notes after the results.", "values": {"r²SCAN_gap_without_the_coupling_eV": 2.36, "r²SCAN_gap_with_the_coupling_eV": 2.18, "valence_top_at": "Γ", "conduction_bottom_at": "M", "valence_spin_splitting_meV": 0, "valence_spin_splitting_coefficient_α_eV_Å": 0, "conduction_spin_splitting_meV": 0, "conduction_spin_splitting_coefficient_α_eV_Å": 0}, "structure": {"cell": {"a": 4.307, "c": 8.331}, "sites": [["Ba", "1a", 0, 0, 0], ["Ba", "1b", 0, 0, 0.5], ["Lu", "2h", 0.5, 0.5, 0.2465], ["O", "1c", 0.5, 0.5, 0], ["O", "4i", 0, 0.5, 0.2869]], "relaxed_in": "r²SCAN", "starting_structure": "a calculated one from the Open Quantum Materials Database"}, "ground_state": {"method": "r²SCAN", "program": "dft", "energy_above_hull_meV_per_atom": 68, "magnetic_order": "none"}, "notes_on_the_results": {"notes": ["Without the coupling, neither edge is a threefold level that lies clear of the other bands, so no split-off energy is given.", "The remaining notes are on the crystal's structure and ground state.", "Another structure of this formula, one built by analogy in space group Pbam, lies 38 meV per atom below the crystal."]}, "run_times": {"this_property": ["r²SCAN+SOC single point with band energies (9 atoms, 64 k-points, with a search for the band edges over many further k-points): 15 s on 16 vCPUs (AMD EPYC)."]}}